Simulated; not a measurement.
{"series": "A molecule breaks one of a surface atom's bonds (the proton's relay: none; the surface: β-Si₃N₄(0001) with 6.0 NH₂ and 6.0 NH per nm²; the site: 1; the bond: to SH; the atom's end groups: (SH); the atom's bonds to the solid: 3)", "what_changes": "the etchant", "about": "These values are gathered from the members' own records, and the series may have further members that aren't given here. A pair of members is compared in the methods that have both. The methods disagree on it if two put it in opposite orders, each by more than any stated margin, and it's otherwise too close to tell if one is within that margin. Signs are counted likewise. A percentage is null where the mean size is within the margin. Agreement between methods doesn't show that they're right.", "quantities": [{"quantity": "the barrier from the lowest earlier minimum on the surface to the saddle, in eV"}, {"quantity": "the largest rise on the whole way from the reactants to the products, any desorption included, in eV"}, {"quantity": "the saddle's energy from the gas, in eV"}, {"quantity": "the adsorption energy, in eV"}, {"quantity": "the reaction energy, in eV", "methods_and_checks": ["Plane-wave PAW DFT on slabs in VASP 6.6.1, with no zero-point terms. A learned potential proposed the structures, r²SCAN+rVV10 converged them, and any other method is a single point on those. Where 17 saddles from the same search were set against experiments, mostly for small molecules on silicon and metals, r²SCAN+rVV10's energy from the gas was off by 0.38 eV on average (70% of their mean size), and too low in 16. Against seven measured activation energies of eliminations from silanes, halodisilanes and germanes in the gas, r²SCAN+rVV10 with zero-point terms was off by 0.18 eV on average (8%), and missed our mark on the changes between like reactions (0.28 eV off, or about 100% of their mean size). On those molecules ωB97M-V (7%) and CCSD(T) (5%) met our marks. The highest step of one atom's removal didn't predict the measured activation energies of eight whole etches of Si and SiO₂, and missed our mark. Three of those, all by halogens or their atoms, had a stage for which no path to a stable product was found, and the other five were off by 0.8 eV on average (about 80%). These checks, and any counts of repeated searches, are from calculations in our DFT code, another code. The quickest 26 of 28 steps that were searched afresh in both codes had the same sort of outcome, though in one a search found only a part of the path. Their r²SCAN+rVV10 barriers and other energies differed by a mean 0.018 eV (under 2%), and by at most 0.05 eV but for two reaction energies (0.13 and 0.28 eV), whose searches probably found different products. The other 2 weren't compared. RPBE has no dispersion term, so can put a state that dispersion binds, as it does a large adsorbed molecule, far too high. The methods' agreement is therefore also counted without it. A value “on a cluster” is a hybrid's on the slab, corrected to the named method on a cluster that is cut from it, and so isn't independent of that hybrid's."], "members": [{"member": "HCl", "note": "Its own record lists a doubt. In its adsorbed complex a proton is shared or has passed to a base.", "r²SCAN+rVV10": -0.36, "CCSD(T) on a cluster": -0.33, "HSE06-D3(BJ)": -0.29, "rev-vdW-DF2": -0.33, "ωB97M-V on a cluster": -0.35}, {"member": "HF", "note": "Its own record lists a doubt.", "r²SCAN+rVV10": -0.94, "CCSD(T) on a cluster": -0.85, "HSE06-D3(BJ)": -0.71, "rev-vdW-DF2": -0.83, "RPBE": -1.09, "ωB97M-V on a cluster": -0.84}, {"member": "H₂O", "note": "Its own record lists a doubt.", "r²SCAN+rVV10": -0.67, "CCSD(T) on a cluster": -0.63, "HSE06-D3(BJ)": -0.5, "rev-vdW-DF2": -0.6, "RPBE": -0.71, "ωB97M-V on a cluster": -0.61}]}]}